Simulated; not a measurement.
{"formula": "MgIr2Ge", "space_group": "P4/mmm", "property": "orbital make-up of the electronic states", "method": {"name": "r²SCAN, with Löwdin's projections of the states", "program": "our DFT code", "known_error": "In our tests on 61 crystals, our DFT code and VASP agreed within 0.05 eV on a centre and 1 point on a share nine times in ten, but another choice of orbitals often changes a share by 10 to 60% of itself, and typically moves a centre by 0.1 eV, or by 0.3 for an early metal's d and 0.7 for a metal's p."}, "notes": ["Our DFT code projects the states on free atoms' orbitals, made orthogonal by Löwdin's method, and our own script averages over energy, so counts and shares are approximate.", "A shell's centre is the mean energy of the middle 80% of its filled states, over all its element's atoms, and its marks are the means around their 10% and 90% points. Its count includes its share of the bonds, so a formally empty shell has one too.", "Energies are from the Fermi level, and states are counted down to −12 eV, or −17 for Ge 4s and Ge 4p. A shell may have gaps between its marks, so its centre is a mean and needn't be a level. Weight in a distant band can pull a mark far out, and the centre too.", "Densities of states are of both spins, and are converged to about 5%, except beside narrow peaks and in dips. Those at the Fermi level are averaged over about 0.1 eV, so beside a steep edge they take in its tail.", "The rest of the states lies in shells that aren't named, such as most elements' outer s, or in no orbital, as between the atoms. Most metals' empty p shells aren't projected on, so their neighbours' counts and shares take in part of that weight.", "These states are calculated without spin–orbit coupling, which would split Ir 5d."], "values": {"filled_shells": {"Ir 5d": {"electrons_per_atom": 8.3, "centre_eV": -3.29, "lower_mark_eV": -5.8, "upper_mark_eV": -1.5}, "Ge 4s": {"electrons_per_atom": 1.4, "centre_eV": -10.47, "lower_mark_eV": -12.2, "upper_mark_eV": -5.3}, "Ge 4p": {"electrons_per_atom": 3.0, "centre_eV": -5.34, "lower_mark_eV": -8.0, "upper_mark_eV": -2.0}}, "states_at_the_fermi_level_per_eV_per_atom": 0.31, "mean_states_per_eV_per_atom_in_ranges_from_the_fermi_level": {"−1.5 to 0 eV": 0.37, "−0.3 to 0 eV": 0.23, "0 to 0.3 eV": 0.33, "0 to 1.5 eV": 0.42}, "shares_at_the_fermi_level_percent": {"Ir 5d": 72, "Ge 4p": 9, "Ge 4s": 6, "the rest": 13}, "states_at_the_fermi_level_per_eV_per_atom_of_its_element": {"Ir 5d": 0.45, "Ge 4s": 0.075, "Ge 4p": 0.11}}, "structure": {"cell": {"a": 4.218, "c": 3.175}, "sites": [["Mg", "1a", 0, 0, 0], ["Ir", "2e", 0, 0.5, 0.5], ["Ge", "1c", 0.5, 0.5, 0]], "relaxed_in": "r²SCAN", "starting_structure": "a calculated one from the Open Quantum Materials Database"}, "ground_state": {"method": "r²SCAN", "program": "our DFT code", "energy_above_hull_meV_per_atom": 62, "magnetic_order": "none"}, "notes_on_the_results": {"notes": ["Within 1.5 eV of the Fermi level the density of states, per eV and atom and averaged over about 0.1 eV, is highest (0.87) at the lower end of that range. Within 1.5 eV of the Fermi level it is lowest (0.21) at −0.55 eV."]}, "run_times": {"this_property": ["Our DFT code, r²SCAN single point with density of states (4 atoms, 891 k-points, 5,376-point k-mesh for the density of states): 28 s on 4 vCPUs (Intel Xeon)."]}}